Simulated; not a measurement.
{"subject": "A step of wet etching: the Si–Si bond of Si(OH)₃–SiH₃, attacked in water by H₂O₂ with H₃O⁺, as an oxidant, with 3 further water molecules", "context": "The cluster is a free molecule that stands for one site of silicon, with no lattice to hold it. The etchant is met in acid peroxide baths. Clusters and etchants are crossed systematically, so this needn't be a workable etch, and one step's rate isn't a film's etch rate.", "cluster_smiles": "O[Si:1](O)(O)[SiH3:2]", "etchant_smiles": "[OH:3][OH:4].[OH3+]", "numbered_atoms": "1 is the centre, 2 leaves it, and 3 or an atom like it attacks, and parts from 4. Protons on N, O, S and halogens are free to move, so the names are of the starting forms.", "total_charge": 1, "method": {"search": "A learned potential (OrbMol-v2), with a correction for the solvent that we fitted to DFT, searched at random for the complexes, intermediates and saddles, with protons passing directly or by way of the other molecules. It kept only paths on which the named etchant breaks the named bond, though a water may bind the centre too, and which leave the cluster's other bonds whole. So an attack by another of the molecules, on another bond or on a capping group may be faster. Most of that search ran on a quicker network that we taught to copy the potential, which then refined the lowest. All structures are closed shells, so no path by way of radicals, or of the solid's own electrons and holes, was searched.", "structures_and_vibrations": "B3LYP-D4 in PySCF, in a C-PCM continuum of water with SMD's radii (but at least 2 Å for metals), then converged the lowest candidates, followed each saddle downhill to both its ends by relaxations in short steps, and gave the vibrations, by differences of its forces. Its basis is def2-SVP on H to F, and def2-TZVP on heavier atoms without the main groups' f functions, with diffuse functions on N, chalcogens and halogens. Every structure, vibration and energy here is from DFT or beyond. ", "energies": "Final energies are single points by PySCF, in the def2-TZVPD basis with density fitting, in SMD's continuum of water at 25 °C, with SMD18's radii for Br and I and at least 2 Å for each metal. Elements past Kr have def2's scalar-relativistic core potentials, and there is no other relativity, no spin–orbit coupling and no counterpoise correction. The second continuum is C-PCM, with 1.2 times the van der Waals radii (1.32 Å for H, and at least 2.4 Å for metals) and no surface tensions. The values in a vacuum are on the same structures. There most ions with two or more negative charges don't bind their last electrons, which only the basis holds in. CCSD(T) is a composite estimate of its basis limit in a vacuum, with ωB97M-V's solvation energy added: Hartree–Fock in quadruple zeta, MP2's correlation extrapolated from triple and quadruple zeta (both by PySCF), and Psi4's DLPNO-CCSD(T) less its local MP2 in triple zeta, with its normal cut-offs, but for a tight one on pairs and looser ones on triples. The bases are jun-cc-pV(n+d)Z for H, B to F and Al to Cl, cc-pwCVnZ for the d block, and aug-cc-pwCVnZ less its highest diffuse shell for the heavier p block, with core potentials from Cu on. The d block's outer cores and the heavier p block's d shells are correlated, and other cores are frozen. On 14 small reactions of ours, the local approximation was 0.014 eV (0.6% of their mean size) from canonical CCSD(T) on average, and at most 0.04 eV (3%), and bound every complex a little too weakly.", "charges_and_bond_orders": "Charges, Wiberg's bond orders (both in intrinsic atomic orbitals) and frontier levels are ωB97M-V's in SMD. Atoms are numbered by their lines in that point's own structure, and angles are in degrees.", "free_energies": "A free energy adds to each method's energy the zero-point and thermal terms of a rigid rotor and harmonic oscillator, with Grimme's free-rotor entropy for soft modes, at 1 mol/L. Each state is the lowest arrangement that was found for it, with no symmetry number or entropy of conformers, so values are for one bond. Changes of conformer and of hydrogen bonds, the moves of protons away from an intermediate's centre or within the reactants' and products' complexes, and a metal's uptake of water are all taken to be fast.", "barriers_and_rates": "The barrier is the largest rise in free energy along the path, from the separate reactants, their complex, or any intermediate that is reached before that rise's top. B3LYP-D4, with estimated thermal terms, judges which minima off the path are so reached. But where such a minimum seemed deep enough to raise the barrier, and its way in lay within about 30 kJ/mol of that top, ωB97M-V at 25 °C settles it for all methods. Every method's barrier is along the path that is lowest by ωB97M-V, which needn't be its own lowest. Rates are Eyring's, with no tunnelling or recrossing. The continuum is that of pure water at 25 °C at every temperature, which is a rough stand-in for a hot or concentrated bath, and its own entropy is counted in the energy. Bringing molecules together costs a gas's entropy here, so a barrier from the separate reactants probably grows too fast with temperature, by roughly 15 kJ/mol in 100 K, and these rates give no reliable activation energy."}, "known_errors": "These calculations missed their check against measurements, in every method. On 31 measured rates of molecules in water, ωB97M-V's barriers are 13 kJ/mol (17%) off on average, which is over a hundredfold in rate. It orders 49 of 53 clearly different pairs of molecules' rates rightly, but its differences are about as far off as the measured ones are large. Against 19 etch rates of Si, Ge and their compounds, each taken as one site's barrier, it's 27 kJ/mol (30%) off, and orders only 16 of 21 clear pairs rightly, so it doesn't predict selectivities. Its 22 activation energies are 30 kJ/mol (51%) too low on average. No molecule tested an oxidation, fluoride's attack on Si, or any bond of Si or Ge but Si–O, and nothing tested HfO₂, ZrO₂, a low-k film or any III–V compound but AlN. For Si–Si and Si–H bonds, ωB97M-V's barriers are 4 kJ/mol (5%) off on average against five etch rates of silicon, in baths with no oxidant. In our oxidations by peroxides, ωB97M-V is on average 14 kJ/mol (about 12% of the barrier) above CCSD(T) at 100 highest saddles whose O–O is over 1.7 Å, by up to 49, but on average level with it at 292 shorter ones. So a barrier with a long O–O is probably too high, and its choice between two mechanisms with unlike O–O lengths is unreliable. The products' complex is the lowest oxidised form that was found, which may lie further steps beyond the last saddle. In our own tests, three new searches in place of the one, with an earlier and less thorough way of following them up, moved 102 barriers by 4 kJ/mol (6%) on average, 13 of them by over 10, and by at most 26. Converging and vibrating the structures again in a triple-zeta basis on every atom moved 21 smaller cases' barriers by 1.2 kJ/mol (1.4%) on average, and by at most 4. The forces leave out the grid's response. Adding it, on a finer grid, moved 34 structures' free energies by 0.3 kJ/mol on average (0.4% of a typical barrier), and by at most 3.", "separate_reactants": {"about": "The zero of every level is the cluster alone at 1 mol/L, and the etchant together with its waters at 1 mol/L, each in the continuum. That leaves out the coming together of H₂O₂ and H₃O⁺ from a dilute bath, whose free energy is +17 kJ/mol by ωB97M-V at 1 mol/L, from three waters round each. The etchant's waters are arranged as in a further search, for forms with fewer hydrogen bonds, whose softer vibrations lower the free energy. ", "cluster": {"centre": "Si2", "centre's_charge": 1.56, "centre's_neighbours": [{"atoms": "Si2–Si5", "group": "SiH₃, which leaves", "length_ang": 2.341, "bond_order": 0.9, "charge": 0.3}, {"atoms": "Si2–O1", "group": "OH", "length_ang": 1.649, "bond_order": 0.74, "charge": -0.91, "hydrogen_bonds_accepted": 0, "angle_from_the_leaving_atom": 114}, {"atoms": "Si2–O3", "group": "OH", "length_ang": 1.648, "bond_order": 0.76, "charge": -0.91, "hydrogen_bonds_accepted": 0, "angle_from_the_leaving_atom": 105}, {"atoms": "Si2–O4", "group": "OH", "length_ang": 1.649, "bond_order": 0.74, "charge": -0.91, "hydrogen_bonds_accepted": 0, "angle_from_the_leaving_atom": 114}], "highest_filled_eV": -10.131, "lowest_empty_eV": 0.69}, "etchant_with_its_waters": {"molecules": "H₂O₂ + H₃O⁺ + 3 H₂O", "highest_filled_eV": -10.837, "imaginary_modes_counted_as_real_per_cm": ["13i"]}}, "mechanism": "oxidation in several steps", "lowest_path_found": [{"point": "the reactants' complex", "molecules": "Si₂H₆O₃ + H₂O₂ + H₃O⁺ + 3 H₂O", "free_energy_at_25_C_kJ_per_mol": {"ωB97M-V": 23.1, "PBE0-D3(BJ)": 15.8, "r²SCAN-D4": 13.7, "LC-ωPBE-D3(BJ)": 25.8, "ωB97M-V in C-PCM": 17.0}, "energy_without_thermal_terms_by_ωB97M-V_kJ_per_mol": -48.5, "centre": "Si2", "centre's_charge": 1.52, "centre's_neighbours": [{"atoms": "Si2–Si5", "group": "SiH₃, which leaves", "length_ang": 2.34, "bond_order": 0.92, "charge": 0.33}, {"atoms": "Si2–O1", "group": "OH", "length_ang": 1.665, "bond_order": 0.7, "charge": -0.88, "hydrogen_bonds_accepted": 1, "angle_from_the_leaving_atom": 112}, {"atoms": "Si2–O3", "group": "OH", "length_ang": 1.65, "bond_order": 0.73, "charge": -0.89, "hydrogen_bonds_accepted": 1, "angle_from_the_leaving_atom": 115}, {"atoms": "Si2–O4", "group": "OH", "length_ang": 1.641, "bond_order": 0.79, "charge": -0.91, "hydrogen_bonds_accepted": 0, "angle_from_the_leaving_atom": 109}]}, {"point": "saddle 1", "what": "Between the two ends of its descents, Si2–O6 forms, H18 moves from O6 to O10 and H25 moves from O11 to O3.", "unstable_mode_per_cm": "448i", "that_mode_mostly_changes": ["O6–H18", "O10–H18"], "free_energy_at_25_C_kJ_per_mol": {"ωB97M-V": 74.1, "PBE0-D3(BJ)": 72.8, "r²SCAN-D4": 65.4, "LC-ωPBE-D3(BJ)": 74.0, "ωB97M-V in C-PCM": 74.6}, "energy_without_thermal_terms_by_ωB97M-V_kJ_per_mol": 21.0, "centre": "Si2", "centre's_charge": 1.51, "centre's_neighbours": [{"atoms": "Si2–Si5", "group": "SiH₃, which leaves", "length_ang": 2.344, "bond_order": 0.89, "charge": 0.28}, {"atoms": "Si2–O1", "group": "OH", "length_ang": 1.638, "bond_order": 0.77, "charge": -0.93, "hydrogen_bonds_accepted": 0, "angle_from_the_leaving_atom": 119}, {"atoms": "Si2–O3", "group": "OH₂", "length_ang": 1.905, "bond_order": 0.39, "charge": -0.7, "hydrogen_bonds_accepted": 0, "angle_from_the_leaving_atom": 95}, {"atoms": "Si2–O4", "group": "OH", "length_ang": 1.657, "bond_order": 0.73, "charge": -0.91, "hydrogen_bonds_accepted": 0, "angle_from_the_leaving_atom": 118}, {"atoms": "Si2–O6", "group": "O(O)", "length_ang": 1.933, "bond_order": 0.39, "charge": -0.44, "hydrogen_bonds_accepted": 1, "angle_from_the_leaving_atom": 91}], "other_changing_bonds": [{"atoms": "O6–H18", "length_ang": 1.227, "bond_order": 0.4}, {"atoms": "O10–H18", "length_ang": 1.185, "bond_order": 0.44}, {"atoms": "O11–H25", "length_ang": 1.561, "bond_order": 0.17}]}, {"point": "intermediate 1", "what": "an adduct", "molecules": "Si₂H₈O₅ + H₃O⁺ + 3 H₂O", "free_energy_at_25_C_kJ_per_mol": {"ωB97M-V": 68.1, "PBE0-D3(BJ)": 65.7, "r²SCAN-D4": 55.4, "LC-ωPBE-D3(BJ)": 70.7, "ωB97M-V in C-PCM": 72.4}, "energy_without_thermal_terms_by_ωB97M-V_kJ_per_mol": 2.2, "centre": "Si2", "centre's_charge": 1.5, "centre's_neighbours": [{"atoms": "Si2–Si5", "group": "SiH₃, which leaves", "length_ang": 2.349, "bond_order": 0.89, "charge": 0.31}, {"atoms": "Si2–O1", "group": "OH", "length_ang": 1.668, "bond_order": 0.72, "charge": -0.87, "hydrogen_bonds_accepted": 1, "angle_from_the_leaving_atom": 122}, {"atoms": "Si2–O3", "group": "OH₂", "length_ang": 2.006, "bond_order": 0.33, "charge": -0.72, "hydrogen_bonds_accepted": 0, "angle_from_the_leaving_atom": 88}, {"atoms": "Si2–O4", "group": "OH", "length_ang": 1.684, "bond_order": 0.67, "charge": -0.84, "hydrogen_bonds_accepted": 1, "angle_from_the_leaving_atom": 122}, {"atoms": "Si2–O6", "group": "O(O)", "length_ang": 1.765, "bond_order": 0.57, "charge": -0.53, "hydrogen_bonds_accepted": 1, "angle_from_the_leaving_atom": 90}]}, {"point": "saddle 2", "what": "Between the two ends of its descents, Si5–O7 forms, Si2–Si5 breaks, O6–O7 breaks, H24 moves from O8 to O6 and H28 moves from O1 to O10.", "unstable_mode_per_cm": "371i", "that_mode_mostly_changes": ["O6–O7", "Si5–O7"], "free_energy_at_25_C_kJ_per_mol": {"ωB97M-V": 99.9, "PBE0-D3(BJ)": 83.9, "r²SCAN-D4": 52.5, "LC-ωPBE-D3(BJ)": 115.9, "ωB97M-V in C-PCM": 99.7}, "energy_without_thermal_terms_by_ωB97M-V_kJ_per_mol": 36.7, "centre": "Si2", "centre's_charge": 1.6, "centre's_neighbours": [{"atoms": "Si2–Si5", "group": "SiH₃, which leaves", "length_ang": 2.457, "bond_order": 0.68, "charge": 0.27}, {"atoms": "Si2–O1", "group": "OH₂", "length_ang": 1.842, "bond_order": 0.43, "charge": -0.69, "hydrogen_bonds_accepted": 0, "angle_from_the_leaving_atom": 164}, {"atoms": "Si2–O3", "group": "OH", "length_ang": 1.661, "bond_order": 0.72, "charge": -0.91, "hydrogen_bonds_accepted": 0, "angle_from_the_leaving_atom": 103}, {"atoms": "Si2–O4", "group": "OH", "length_ang": 1.684, "bond_order": 0.67, "charge": -0.88, "hydrogen_bonds_accepted": 1, "angle_from_the_leaving_atom": 97}, {"atoms": "Si2–O7", "group": "O(O)", "length_ang": 1.698, "bond_order": 0.69, "charge": -0.56, "hydrogen_bonds_accepted": 0, "angle_from_the_leaving_atom": 73}], "other_changing_bonds": [{"atoms": "O1–H28", "length_ang": 1.045, "bond_order": 0.61}, {"atoms": "Si5–O7", "length_ang": 2.535, "bond_order": 0.14}, {"atoms": "O6–O7", "length_ang": 1.596, "bond_order": 0.81}, {"atoms": "O6–H24", "length_ang": 1.506, "bond_order": 0.19}, {"atoms": "O8–H24", "length_ang": 1.036, "bond_order": 0.64}, {"atoms": "O10–H28", "length_ang": 1.487, "bond_order": 0.21}], "other_imaginary_modes_counted_as_real_per_cm": ["11i"]}, {"point": "the products' complex", "molecules": "Si₂H₆O₄ + H₃O⁺ + 4 H₂O", "free_energy_at_25_C_kJ_per_mol": {"ωB97M-V": -536.3, "PBE0-D3(BJ)": -517.8, "r²SCAN-D4": -534.0, "LC-ωPBE-D3(BJ)": -524.6, "ωB97M-V in C-PCM": -543.0}, "energy_without_thermal_terms_by_ωB97M-V_kJ_per_mol": -605.4, "centre": "Si2", "centre's_charge": 1.94, "centre's_neighbours": [{"atoms": "Si2–Si5", "group": "SiH₃(O), which leaves", "length_ang": 3.098, "bond_order": 0, "charge": 1.03}, {"atoms": "Si2–O1", "group": "OH", "length_ang": 1.637, "bond_order": 0.74, "charge": -0.9, "hydrogen_bonds_accepted": 1}, {"atoms": "Si2–O3", "group": "OH", "length_ang": 1.634, "bond_order": 0.76, "charge": -0.91, "hydrogen_bonds_accepted": 0}, {"atoms": "Si2–O4", "group": "OH", "length_ang": 1.624, "bond_order": 0.79, "charge": -0.93, "hydrogen_bonds_accepted": 0}, {"atoms": "Si2–O6", "group": "O(Si)", "length_ang": 1.637, "bond_order": 0.69, "charge": -1.01, "hydrogen_bonds_accepted": 1}]}], "barrier": {"at_25_C_kJ_per_mol": {"ωB97M-V": 99.9, "PBE0-D3(BJ)": 83.9, "r²SCAN-D4": 65.4, "LC-ωPBE-D3(BJ)": 115.9, "ωB97M-V in C-PCM": 99.7}, "range_over_the_methods_kJ_per_mol": 50.5, "that_range_as_percent_of_ωB97M-V's_barrier": 51, "by_ωB97M-V_it_runs": "from the separate reactants to saddle 2", "its_parts_by_ωB97M-V_kJ_per_mol": {"energy_in_a_vacuum": -40.5, "the_continuum": 77.2, "zero_point_energy": 3.9, "thermal_enthalpy": -5.1, "minus_T_times_entropy": 64.4}, "the_same_rise_by_the_structures'_B3LYP-D4_kJ_per_mol": 91.4}, "rates": [{"celsius": 25, "barrier_by_ωB97M-V_kJ_per_mol": 99.9, "log10_of_the_rate_per_second_with_1_mol_per_L_of_etchant_with_its_parts_together": {"ωB97M-V": -4.7, "PBE0-D3(BJ)": -1.9, "r²SCAN-D4": 1.3, "LC-ωPBE-D3(BJ)": -7.5, "ωB97M-V in C-PCM": -4.7}}, {"celsius": 80, "barrier_by_ωB97M-V_kJ_per_mol": 111.8, "log10_of_the_rate_per_second_with_1_mol_per_L_of_etchant_with_its_parts_together": {"ωB97M-V": -3.7, "PBE0-D3(BJ)": -1.3, "r²SCAN-D4": 1.7, "LC-ωPBE-D3(BJ)": -6.0, "ωB97M-V in C-PCM": -3.6}}], "net_reaction": {"about": "That bond's reaction with the neutral reagent, between separate molecules in the continuum with no explicit water, each at 1 mol/L but for water, which is pure. The path's own products may differ from these, as by taking up water. Against eight measured equilibria, ωB97M-V's net reactions are 28 kJ/mol (109%) too favourable for the four in which HF replaces a borate's OH, and 6 (47%) off on average for the rest.", "smiles": "OO + O[Si](O)(O)[SiH3] >> O + O[Si](O)(O)O[SiH3]", "free_energy_at_25_C_kJ_per_mol": {"ωB97M-V": -546.9, "PBE0-D3(BJ)": -521.1, "r²SCAN-D4": -536.5, "LC-ωPBE-D3(BJ)": -535.5, "CCSD(T)": -557.8, "ωB97M-V in C-PCM": -549.1}, "energy_without_thermal_terms_by_ωB97M-V_kJ_per_mol": -563.2}, "starts_in_the_search": 5723, "series": ["Si–SiH₃, with OH or SiH₃ on the centre, in which what changes is the number of SiH₃ groups on the centre", "Si–SiH₃, with H or OH on the centre, in which what changes is the number of OH groups on the centre", "Si–SiH₃, with OH or F on the centre, in which what changes is the number of F groups on the centre", "M(OH)₃–M′H₃, in which what changes is the elements M and M′", "Si(OH)₃ bound to a larger piece of Si or SiGe, in which what changes is the group that leaves", "Si(OH)₃ bound to a substituted Si, in which what changes is the group that leaves", "Si(OH)₃ bound to a dopant, in which what changes is the group that leaves", "Si(OH)₃–SiH₃ with each etchant"], "structures_ang": {"the separate cluster": ["O -1.732 -1.015 0.006", "Si -0.203 -0.495 -0.323", "O 0.936 -1.598 0.124", "O -0.298 -0.325 -1.960", "Si 0.374 1.481 0.791", "H -1.951 -1.254 0.920", "H 0.886 -2.505 -0.220", "H 0.492 -0.037 -2.441", "H 0.319 1.281 2.263", "H -0.574 2.564 0.421", "H 1.750 1.904 0.418"], "the reactants' complex": ["O -1.649 -0.224 1.260", "Si -1.857 0.749 -0.076", "O -0.611 0.314 -1.067", "O -1.620 2.333 0.282", "Si -3.985 0.501 -1.018", "O 1.206 2.269 0.681", "O 1.626 1.787 -0.608", "O 0.956 -0.064 2.131", "O 0.272 -2.256 -1.176", "O 2.167 -1.717 0.574", "O 3.707 0.002 -0.468", "H -2.328 -0.227 1.953", "H -0.351 -0.639 -1.147", "H -0.697 2.572 0.518", "H -5.031 0.852 -0.024", "H -4.173 -0.911 -1.440", "H -4.121 1.386 -2.203", "H 1.281 1.472 1.270", "H 0.847 1.241 -0.905", "H 1.102 -0.119 3.088", "H 1.688 -1.122 1.255", "H -0.015 -0.179 1.983", "H 0.573 -2.558 -2.049", "H -0.363 -2.928 -0.874", "H 2.842 -1.085 0.100", "H 1.472 -1.982 -0.108", "H 3.042 0.728 -0.566", "H 4.018 -0.193 -1.366"], "saddle 1": ["O -1.609 0.544 -0.323", "Si -0.941 -0.927 -0.594", "O -2.414 -1.655 0.369", "O -1.403 -1.902 -1.851", "Si 0.676 -1.739 0.897", "O 0.416 -0.087 -1.685", "O 1.161 -0.987 -2.520", "O 3.112 1.456 1.096", "O -0.719 2.944 -1.208", "O 1.886 1.753 -1.171", "O -2.804 -0.674 2.723", "H -1.228 1.387 -0.678", "H -2.500 -2.623 0.391", "H -0.769 -1.941 -2.586", "H 1.952 -2.011 0.176", "H 0.258 -2.988 1.586", "H 0.964 -0.710 1.935", "H 1.176 0.835 -1.407", "H 1.833 -1.363 -1.917", "H 3.360 2.309 1.488", "H 2.370 1.633 -0.284", "H 2.544 1.031 1.760", "H -0.946 3.644 -0.576", "H 0.253 2.873 -1.171", "H -2.601 -1.294 1.304", "H 2.560 1.843 -1.867", "H -3.067 -1.335 3.385", "H -3.519 -0.017 2.727"], "intermediate 1": ["O -1.427 0.878 -0.833", "Si -0.120 0.278 0.011", "O 0.928 1.608 -1.065", "O 0.334 1.169 1.365", "Si 1.261 -1.406 -0.871", "O -0.993 -0.931 0.956", "O -2.178 -0.406 1.625", "O 0.727 1.641 -3.633", "O 0.187 -2.179 3.056", "O 0.731 0.159 3.683", "O -1.732 0.512 -3.587", "H -2.282 0.588 -0.474", "H 1.871 1.702 -0.851", "H 0.729 2.045 1.231", "H 1.028 -2.744 -0.270", "H 1.016 -1.496 -2.335", "H 2.687 -1.036 -0.666", "H -0.280 -1.933 2.218", "H -1.695 0.570 -2.605", "H -1.757 -0.437 -3.783", "H 1.393 1.064 -4.038", "H 0.857 1.618 -2.088", "H 0.493 -0.871 3.519", "H -0.474 -2.617 3.616", "H 0.101 0.525 4.330", "H 0.566 0.625 2.781", "H -0.144 1.185 -3.777", "H -1.826 -0.110 2.486"], "saddle 2": ["O -1.481 -1.518 0.602", "Si -0.115 -1.594 -0.632", "O -0.366 -3.231 -0.762", "O -1.093 -0.639 -1.616", "Si 1.975 -1.240 -1.874", "O 0.681 -0.892 2.022", "O 1.046 -1.041 0.476", "O 0.712 1.639 2.216", "O -1.640 1.965 -0.926", "O -2.376 0.722 1.370", "O 0.840 2.541 -0.081", "H -1.290 -2.008 1.421", "H 0.291 -3.744 -1.256", "H -0.782 -0.529 -2.528", "H 2.435 0.177 -1.826", "H 3.110 -2.104 -1.447", "H 1.738 -1.543 -3.322", "H 1.483 -1.301 2.396", "H 0.798 2.027 1.211", "H -0.062 2.396 -0.478", "H 1.480 1.940 2.733", "H -1.823 1.059 2.094", "H -1.529 1.063 -1.310", "H 0.734 0.604 2.179", "H -2.169 2.477 -1.556", "H -2.213 1.336 0.612", "H 1.456 2.027 -0.628", "H -1.841 -0.587 0.910"], "the products' complex": ["O 0.466 0.126 -1.498", "Si -0.575 -1.072 -1.096", "O -0.877 -2.098 -2.332", "O -1.970 -0.476 -0.519", "Si 1.388 -3.132 0.129", "O 0.178 -1.993 0.028", "O 0.182 1.299 2.083", "O 2.172 0.847 0.546", "O -0.629 -1.075 2.627", "O -1.663 2.070 0.427", "O -0.457 2.630 -1.955", "H 0.122 1.020 -1.755", "H -1.316 -1.767 -3.130", "H -1.969 0.424 -0.109", "H 0.887 -4.431 -0.373", "H 1.755 -3.238 1.557", "H 2.551 -2.691 -0.676", "H -1.027 2.782 -2.726", "H -0.131 0.361 2.363", "H 1.020 1.164 1.494", "H 1.690 0.591 -0.277", "H 2.695 1.630 0.314", "H -0.415 -1.534 1.789", "H -0.106 -1.527 3.309", "H -2.376 2.658 0.721", "H -0.543 1.670 1.475", "H -1.289 2.457 -0.403", "H 0.238 3.306 -2.012"]}, "run_times": ["search by a learned potential (OrbMol-v2) plus a model of solvation (28 atoms): 770 s on 32 vCPUs (AMD EPYC).", "convergence of saddles, with the descents to their ends, by B3LYP-D4 in C-PCM water, in PySCF, 2 runs (28 atoms): 474 to 624 s each on 8 vCPUs (AMD EPYC).", "relaxation of the lowest candidates by B3LYP-D4 in C-PCM water, in PySCF, 3 runs (28 atoms): 331 to 391 s each on 8 vCPUs (AMD EPYC).", "vibrations by B3LYP-D4 in C-PCM water, in PySCF, 6 runs (17 to 28 atoms): 222 to 1,130 s each on 16 vCPUs (AMD EPYC, Intel Xeon).", "search by a learned potential (OrbMol-v2) plus a model of solvation, 3 runs (11 to 17 atoms): 36 to 549 s each on 16 vCPUs (AMD EPYC).", "relaxation of the lowest candidates by B3LYP-D4 in C-PCM water, in PySCF, 5 runs (3 to 17 atoms): 17 to 216 s each on 4 vCPUs (AMD EPYC).", "vibrations by B3LYP-D4 in C-PCM water, in PySCF, 4 runs (3 to 12 atoms): 7 to 177 s each on 4 vCPUs (AMD EPYC).", "search by a learned potential (OrbMol-v2) plus a model of solvation, 2 runs (3 to 4 atoms): 10 to 60 s each on 4 vCPUs (AMD EPYC).", "def2-TZVPD single points in PySCF, in four functionals in SMD water, and in ωB97M-V also in C-PCM and a vacuum, 10 runs (3 to 28 atoms): 18 to 1,641 s each on 4 vCPUs (AMD EPYC, Intel Xeon)."]}